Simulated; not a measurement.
{"material": "amorphous Ta₅₃Si₂₅Sr₂₂ oxide", "family": "amorphous high-κ oxides", "design": {"base": "Ta", "second": "Sr", "second_percent": 22, "third": "Si", "third_percent": 25, "fourth": null, "fourth_percent": 0, "nitrogen": 0}, "nominal_atomic_percent": {"O": 67.16, "Si": 8.21, "Sr": 7.22, "Ta": 17.41}, "method": "One cell of this glass, which learned potentials quenched from the melt and DFT then relaxed. One cell's values scatter about the glass's. Springs kept the hot anions from pairing. So fast a quench leaves more disorder than a real glass has, and the composition may really crystallise or unmix. VASP then calculated the cells in r²SCAN+rVV10 at one k-point, without spin. A cell counts as relaxed if no force is over 0.15 eV/Å. A learned potential proposes how the ions follow a strain or a field, and directions in which it slides are pinned. That can leave one cell's modulus a fifth too high. The moduli are Voigt's averages, an upper bound. Neighbours are counted within 1.32 times the cation's usual distance to its three nearest anions, and their means are over the cations. The mean bond length averages each kind of bond's median. The formation energy is from the elements' crystals and molecules, whose runs had their own cutoff and k-meshes, with no correction. The electrons' responses are plain r²SCAN's. The spectrum is of independent electrons on a finer mesh, with the empty bands raised by HSE06's shift. Tauc's line is fitted where α is 30,000 to 200,000 per cm, and no gap is given where it ends well below the cells' lowest transitions. The index is at 633 nm, from ε∞ in a finite field, with that spectrum's dispersion.", "check_against_measurements": {"summary": "Against measurements on dense films and bulk glasses of oxides and oxynitrides, this method's mean error, and its root-mean-square error in a change, were: density 1% low and 5% (45 cases); Young's modulus 18% low and 21% (29 cases); index 1% high and 3% (34 cases); dielectric constant κ 3% low and 37% (76 cases); Tauc gap 13% low and 23% (31 cases, and 1 with no value). Over amorphous materials of all sorts, they were 1% high and 2% for 50 bond lengths, and 1% high and 13% for 53 coordination numbers. No formation energy or thermal conductivity was compared.", "properties": {"density": {"bar": "met", "least_change_taken_as_resolved": "12%"}, "Young's modulus": {"bar": "missed, with an error in a change of 21% (23% among films), against a bar of 11% and 64% for predicting no change", "least_change_taken_as_resolved": "26%"}, "refractive index": {"bar": "missed, with an error in a change of 4.1% among films, against a bar of 3.5% and 19% for predicting no change", "least_change_taken_as_resolved": "7%"}, "dielectric constant κ": {"bar": "missed, with an error in a change of 37% (45% among films), against a bar of 15% and 90% for predicting no change", "least_change_taken_as_resolved": "57%"}, "Tauc gap": {"bar": "missed, with an error in a change of 23%, against a bar of 9% and 39% for predicting no change", "least_change_taken_as_resolved": "26%"}, "mean bond length": {"bar": "missed, with an error in a change of 2.7% among films, against a bar of 2% and 22% for predicting no change", "least_change_taken_as_resolved": "4%"}, "mean coordination number": {"bar": "missed, with an error in a change of 13% (15% among films), against a bar of 10% and 69% for predicting no change", "least_change_taken_as_resolved": "17%"}}}, "atoms_in_the_cell": {"O": 70, "Si": 9, "Sr": 7, "Ta": 18}, "density_g_per_cm3": 5.746, "youngs_modulus_gpa": 73.003, "mean_coordination": 5.529, "mean_bond_length_angstrom": 2.087, "formation_energy_ev_per_atom": -3.074, "static_dielectric_constant": 12.011, "refractive_index": 1.848, "tauc_gap_ev": 4.988, "bulk_modulus_gpa": 57.645, "shear_modulus_gpa": 28.319, "electronic_dielectric_constant": 3.311, "hse06_gap_between_levels_at_gamma_ev": 4.862, "failures": [], "structure_from_the_learned_potential": {"cubic_cell_side_angstrom": 11.571, "positions_angstrom": {"O": [[8.958, 10.432, 0.024], [2.897, 6.449, 11.378], [1.824, 11.107, 10.95], [10.563, 7.992, 11.133], [6.729, 10.408, 9.099], [8.094, 1.251, 7.407], [2.144, 2.541, 4.106], [3.561, 9.221, 0.046], [10.952, 7.927, 8.586], [8.03, 3.377, 1.422], [7.095, 2.777, 9.378], [2.406, 9.923, 5.586], [10.646, 3.476, 10.019], [10.803, 3.227, 1.197], [8.171, 7.235, 10.817], [3.424, 7.27, 2.224], [0.993, 6.744, 1.727], [11.361, 11.533, 7.743], [9.803, 5.875, 0.886], [3.527, 9.479, 3.586], [5.755, 6.915, 9.77], [9.177, 10.257, 6.832], [1.478, 5.043, 4.838], [1.669, 0.755, 5.858], [2.636, 4.56, 2.419], [1.311, 1.528, 1.125], [8.927, 8.287, 1.633], [1.259, 7.726, 4.209], [1.585, 9.315, 8.318], [6.747, 3.592, 6.539], [6.279, 6.956, 0.906], [4.363, 11.161, 9.9], [9.643, 0.319, 1.872], [5.409, 9.26, 6.813], [0.694, 6.129, 9.998], [4.516, 2.643, 8.381], [5.518, 4.743, 2.388], [1.033, 4.444, 7.922], [4.204, 8.833, 8.902], [10.882, 9.78, 3.508], [5.552, 2.296, 0.249], [1.593, 2.238, 9.606], [3.01, 11.219, 8.034], [6.183, 5.913, 4.745], [1.345, 8.512, 10.609], [10.534, 2.46, 7.06], [4.683, 6.221, 6.91], [9.971, 3.909, 3.737], [5.74, 8.044, 3.335], [1.451, 4.123, 11.463], [7.286, 7.503, 7.628], [4.119, 0.857, 4.314], [0.119, 9.618, 5.818], [8.2, 5.726, 2.957], [8.122, 1.306, 11.375], [1.541, 9.54, 1.878], [3.038, 4.769, 9.48], [9.982, 5.283, 7.433], [2.515, 3.095, 6.587], [3.873, 0.256, 1.368], [1.686, 0.044, 3.376], [6.905, 4.884, 11.021], [3.714, 6.825, 4.548], [9.988, 0.502, 5.056], [9.734, 7.642, 5.452], [8.314, 9.874, 4.076], [5.613, 0.562, 7.02], [4.023, 4.325, 5.001], [10.742, 0.975, 11.072], [7.029, 10.592, 2.057]], "Si": [[9.414, 0.41, 0.208], [0.073, 7.64, 9.967], [4.722, 5.744, 5.352], [9.362, 7.336, 0.393], [2.559, 0.943, 4.521], [2.473, 3.781, 5.144], [2.008, 5.362, 10.607], [4.154, 8.05, 3.473], [6.705, 6.477, 10.994]], "Sr": [[8.8, 9.029, 9.011], [8.417, 5.361, 5.576], [0.303, 6.916, 6.598], [4.198, 2.701, 2.306], [11.191, 1.748, 3.323], [6.02, 11.206, 11.545], [5.728, 10.594, 4.514]], "Ta": [[9.812, 9.437, 5.21], [9.788, 0.646, 6.843], [2.157, 11.386, 1.22], [2.733, 3.204, 8.473], [9.461, 4.372, 2.037], [5.188, 10.68, 8.163], [2.01, 6.059, 3.125], [2.297, 8.03, 0.696], [5.53, 7.588, 7.961], [0.313, 2.571, 11.265], [6.42, 2.271, 7.69], [6.436, 6.224, 2.692], [7.103, 2.991, 11.28], [1.418, 10.754, 7.027], [1.29, 9.56, 4.046], [8.759, 10.12, 2.185], [10.883, 3.904, 8.185], [2.797, 9.946, 9.717]]}}, "structure_relaxed_by_dft": {"cubic_cell_side_angstrom": 11.486, "positions_angstrom": {"O": [[8.946, 10.298, 0.042], [2.873, 6.457, 11.262], [1.755, 11.106, 10.812], [10.519, 7.896, 11.049], [6.689, 10.397, 9.088], [8.091, 1.259, 7.465], [2.131, 2.513, 4.032], [3.363, 9.374, 0.239], [10.839, 7.946, 8.481], [7.988, 3.227, 1.5], [7.107, 2.902, 9.297], [2.344, 9.695, 5.553], [10.588, 3.409, 9.937], [10.757, 3.157, 1.205], [8.104, 7.177, 10.738], [3.356, 7.21, 2.187], [0.934, 6.705, 1.689], [11.275, 11.402, 7.706], [9.753, 5.776, 0.848], [3.357, 9.443, 3.469], [5.682, 6.765, 9.713], [9.038, 10.165, 6.819], [1.472, 4.99, 4.83], [1.647, 0.689, 5.754], [2.56, 4.513, 2.376], [1.4, 1.478, 1.083], [8.859, 8.186, 1.628], [1.118, 7.643, 4.141], [1.627, 9.201, 8.223], [6.733, 3.574, 6.431], [6.176, 7.027, 0.908], [4.323, 11.14, 9.868], [9.674, 0.312, 1.835], [5.297, 9.215, 6.808], [0.738, 6.122, 9.79], [4.55, 2.607, 8.345], [5.423, 4.791, 2.371], [1.098, 4.391, 7.81], [4.22, 8.79, 8.979], [10.634, 9.71, 3.444], [5.527, 2.243, 0.196], [1.611, 2.204, 9.53], [2.999, 11.167, 7.963], [6.133, 5.968, 4.728], [1.328, 8.497, 10.508], [10.527, 2.414, 6.942], [4.579, 6.181, 6.879], [9.953, 3.913, 3.744], [5.635, 8.083, 3.317], [1.437, 4.132, 11.348], [7.206, 7.495, 7.613], [4.119, 0.856, 4.269], [0.044, 9.644, 5.7], [8.123, 5.665, 2.903], [8.106, 1.254, 11.24], [1.34, 9.456, 1.852], [3.079, 4.732, 9.388], [9.946, 5.227, 7.41], [2.573, 2.984, 6.505], [3.922, 0.266, 1.421], [1.681, 0.017, 3.308], [6.892, 4.857, 11.121], [3.625, 6.806, 4.509], [9.803, 0.471, 4.988], [9.695, 7.504, 5.467], [8.158, 9.597, 4.063], [5.623, 0.587, 6.954], [4.013, 4.314, 4.929], [10.719, 0.922, 10.937], [7.095, 10.665, 2.129]], "Si": [[9.402, 0.373, 0.187], [0.078, 7.618, 9.835], [4.667, 5.745, 5.317], [9.307, 7.246, 0.388], [2.556, 0.927, 4.44], [2.483, 3.726, 5.095], [2.022, 5.345, 10.471], [4.051, 8.035, 3.428], [6.637, 6.434, 10.959]], "Sr": [[8.718, 9.014, 9.01], [8.394, 5.29, 5.53], [0.361, 6.833, 6.588], [4.156, 2.697, 2.202], [11.127, 1.717, 3.328], [6.0, 11.108, 0.046], [5.744, 10.543, 4.406]], "Ta": [[9.636, 9.303, 5.217], [9.72, 0.618, 6.795], [2.234, 11.201, 1.188], [2.756, 3.155, 8.399], [9.392, 4.308, 2.039], [5.151, 10.655, 8.126], [1.962, 6.001, 3.117], [2.162, 7.961, 0.712], [5.45, 7.536, 7.948], [0.367, 2.511, 11.202], [6.417, 2.296, 7.637], [6.372, 6.252, 2.682], [7.1, 2.948, 11.212], [1.408, 10.635, 6.955], [1.193, 9.481, 3.982], [8.808, 10.026, 2.212], [10.859, 3.831, 8.117], [2.761, 9.942, 9.665]]}}, "run_times": ["melt and quench on the learned potential PET-MAD-S 1.6 (with VASP's single points, to correct its pressure), 6 runs (101 to 104 atoms): 6,668 to 9,608 s each on 4 vCPUs (AMD EPYC, Intel Xeon).", "r²SCAN+rVV10 relaxation in VASP, 6 runs (101 to 104 atoms): 601 to 1,865 s each on 16 vCPUs (AMD EPYC, Intel Xeon).", "r²SCAN response to a field in VASP, 4 runs (101 to 104 atoms): 1,218 to 4,539 s each on 16 vCPUs (AMD EPYC, Intel Xeon).", "r²SCAN+rVV10 force constants in VASP, 4 runs (101 to 104 atoms): 576 to 825 s each on 16 vCPUs (AMD EPYC).", "r²SCAN+rVV10 elastic constants in VASP, 6 runs (101 to 104 atoms): 961 to 1,936 s each on 16 vCPUs (AMD EPYC, Intel Xeon).", "HSE06 levels in VASP, 4 runs (101 to 104 atoms): 282 to 322 s each on 16 vCPUs (AMD EPYC, Intel Xeon).", "r²SCAN optical spectrum in VASP, 4 runs (101 to 104 atoms): 757 to 1,254 s each on 16 vCPUs (AMD EPYC).", "r²SCAN response to a field in VASP (again, by damped steps, as the Born charges had missed their sum rule) (104 atoms): 2,985 s on 16 vCPUs (AMD EPYC)."]}